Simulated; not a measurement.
{"formula": "NbNi3Pt4", "space_group": "I4/mmm", "property": "magnetic ground state among collinear orders", "method": {"name": "r²SCAN", "program": "dft", "known_error": "On metals of V to Ni other than oxides and halides in our tests, it told rightly whether a magnet has a net moment or is an antiferromagnet in 82 of 96, made strong magnets' net moments 14% too large on average, and gave moments to 13 of 22 that have no magnetic order. Its competing phases and elements may have used any of our builds. Put on one zero, their energies agreed within 0.13 meV per atom in nine of ten, but about one magnetic run in fifty ended in another state."}, "notes": ["The moments are spins alone, and a site's is that within a sphere whose radius is about 0.4 of its atom's shortest bond.", "A label such as Ni1 counts that element's sites, in the structure's order.", "The values with spin–orbit coupling rest on a further run, with no atom moved and the spins started along c. All the others leave it out.", "Plain r²SCAN's moments in the antiferromagnetic metals that we tested were about right where the measured ones are large, but 1 to 2 μB too high where those are about 2 μB or less. Plain r²SCAN also gives moments, small or large, to many metals that have no magnetic order."], "caution": "Some of these results are doubtful; see the notes after them.", "values": {"magnetic_order": "antiferromagnetic", "kind_of_order_is_decided_in_this_method": false, "net_moment_μB_per_formula_unit": 0.0, "site_moments_μB": {"Nb": [0.03, -0.03], "Ni1": [0.33, -0.33], "Ni2": [0.83, -0.83]}, "with_spin_orbit": {"sizes_of_spin_moments_μB": {"Ni": {"from": 0.33, "to": 0.83}}}, "without_it_on_the_same_k_points": {"sizes_of_spin_moments_μB": {"Ni": {"from": 0.33, "to": 0.86}}}, "list_of_orders": [{"order": "the ground state's order (spins opposed in half of the Ni2–Ni2 pairs at 2.73 Å, all of the Ni1–Ni2 pairs at 3.66 Å and none of the Ni2–Ni2 pairs at 7.31 Å)", "energy_meV_per_magnetic_atom": -2.3}, {"order": "parallel spins", "energy_meV_per_magnetic_atom": 0}, {"order": "spins opposed in 1/4 of the Ni2–Ni2 pairs at 2.73 Å, none of the Ni1–Ni2 pairs at 3.66 Å and none of the Ni2–Ni2 pairs at 7.31 Å", "energy_meV_per_magnetic_atom": 4.9}, {"order": "spins opposed in all of the Ni2–Ni2 pairs at 2.73 Å and none at 7.31 Å (0.6 μB on only 2/3 of the Ni)", "energy_meV_per_magnetic_atom": 48}]}, "structure": {"cell": {"a": 3.864, "c": 14.843}, "sites": [["Nb", "2a", 0, 0, 0], ["Ni", "2b", 0, 0, 0.5], ["Ni", "4e", 0, 0, 0.2533], ["Pt", "8g", 0, 0.5, 0.1272]], "relaxed_in": "r²SCAN", "starting_structure": "a calculated one from the Alexandria database"}, "ground_state": {"method": "r²SCAN", "program": "dft", "energy_above_hull_meV_per_atom": 41}, "notes_on_the_results": {"notes": ["By their coarse meshes of k-points, the list's energies can be several meV off.", "The magnetic order is undecided, since the lowest states are too close to rank with confidence. One of them has a net moment of 2.1 μB per formula unit, and the values are for another. Spins are opposed in half of the Ni2–Ni2 pairs at 2.73 Å and in all at 3.86 Å. The spins form alternating (110) layers, 2.7 Å apart.", "This is the lowest state found from 12 collinear starts. The list's distances and energies, per magnetic atom, are from rougher runs with fewer k-points, on the structure relaxed from parallel spins. With the two compared states relaxed and with the full k-points, this state lies 3.6 meV per magnetic atom below parallel spins. The list leaves out further states, from +8.6 up. The atoms that count as magnetic here are 2/3 of the Ni.", "In its magnetic order, a distortion strains the crystal by up to 0.3%, which is averaged out in the structure that is given."]}}